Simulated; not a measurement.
{"formula": "Sr4NiRuO8", "space_group": "Cmmm", "property": "Bader charges", "method": {"name": "r²SCAN+U (U = 2.4 eV on Ni), with Bader's analysis of the density", "program": "our DFT code", "known_error": "In our tests on over 100 crystals, our DFT code's and VASP's mean charges of an element differed by 0.01 e in the median, and by about 0.3 e at most, in perchlorates, where our DFT code's match a calculation with all the electrons."}, "notes": ["Sites are numbered by element in the order of the structure's list, and are given only where an element's atoms differ by 0.05 e or more.", "A Bader charge is not an oxidation state: in a salt it's usually smaller, and in an alloy it also counts how the atoms share the space.", "Our own script averages the atoms' charges, and gives any maximum of the density on a bond between two like atoms of a non-metal or metalloid to those atoms.", "Electrons between the atoms, as in an electride, count as an atom's unless the density has a maximum there.", "The remaining notes are on the crystal's structure and ground state.", "r²SCAN+U can choose the wrong magnetic order, or give one to a crystal that really has none."], "caution": "The crystal's structure or ground state is in some doubt; see the notes after the results.", "values": {"mean_charges_e": {"Sr": 1.6, "Ni": 1.47, "Ru": 2.07, "O": -1.24}, "charges_of_unlike_sites_e": {"O1": -1.29, "O2": -1.29, "O3": -1.19}, "mean_basin_volumes_Å3": {"Sr": 16.2, "Ni": 7.3, "Ru": 9.4, "O": 13.3}}, "structure": {"cell": {"a": 5.511, "b": 12.396, "c": 5.506}, "sites": [["Sr", "4i", 0, 0.3558, 0], ["Sr", "4j", 0, 0.1418, 0.5], ["Ni", "2a", 0, 0, 0], ["Ru", "2c", 0.5, 0, 0.5], ["O", "4i", 0, 0.1565, 0], ["O", "4j", 0, 0.3394, 0.5], ["O", "8o", 0.2535, 0, 0.2527]], "relaxed_in": "r²SCAN+U (U = 2.4 eV on Ni)", "starting_structure": "a calculated one, made by putting other elements into a structure from the Materials Project or the Crystallography Open Database and relaxing it with the learned potential PET-OMat"}, "ground_state": {"method": "r²SCAN+U", "program": "our DFT code", "energy_above_hull_meV_per_atom": 0, "magnetic_order": "ferromagnetic", "kind_of_order_is_decided_in_this_method": false}, "notes_on_the_results": {"notes": ["The remaining notes are on the crystal's structure and ground state.", "The magnetic order is undecided, since the lowest states are too close to rank with confidence.", "The crystal comes out as a metal with its U, which suits insulators: a U favours moments, and an order of charges or orbitals that would open a gap can be missed.", "The ground state leaves out spin–orbit coupling, which is strong on Ru, and can change or remove the moments, and with them the order and any gap."]}, "run_times": {"this_property": ["Our DFT code, r²SCAN+U single point with Bader charges (14 atoms, 768 k-points, spin-polarised): 73 s on 16 vCPUs (AMD EPYC)."]}}